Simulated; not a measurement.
{"material": "amorphous SiO₂/largely crystalline HfO₂ with an oxide layer of 50% Sc and 50% W", "family": "dipole layers between amorphous silica and largely crystalline hafnia", "design": {"dopant": "W", "codopant": "Sc", "share": 50}, "added_cations_1e14_per_cm2": {"Sc": 3.63, "W": 3.63}, "method": "Learned potentials made this structure. NEP89 quenched the two films, and PET-MAD relaxed them, and then, with every mass set to 25 u, melted the middle of the stack at 5000 K, held it at 3200 K for 4.5 ps, cooled it to 1400 K in 9 ps and then to 100 K, and relaxed it. r²SCAN at 500 eV (PAW, Γ point, dipole correction) then relaxed it for up to 12 steps, towards 0.12 eV/Å. Atoms tagged 0 stayed where the potentials put them, and those tagged 2 moved as one body. The undoped stacks' and crystalline oxides' values were calculated beforehand in the DFT code, with the same PAW files. A threshold shift is the vacuum step of a blank, which is the same stack with a layer of HfO₂, less this stack's.", "check_against_measurements": "This method missed its check: for six elements, differences between mean shifts were 0.32 V off, where 0.25 was allowed and predicting no change gives 0.44. That supports a large change's direction, and not its size. The other quantities are unchecked. Measured with Sc alone, in other stacks: −0.05 V for a whole film of its oxide, with fixed charge taken out (Adachi et al., ECS Transactions 11(4), 157, 2007). No measured shift was compared for W.", "limits": "There is no silicon channel, gate metal or fixed charge, and the layer was put at the interface by hand. The potentials have no explicit long-range electrostatics. PET-MAD's energies favour large dipoles more than r²SCAN's do, so it probably exaggerates differences between layers. The slab's free faces can set its gap. The melt's height is fixed by an assumed volume for each oxide, which the added thickness mostly repeats.", "note": "This is one small glass. Its step scatters from glass to glass by 0.6 to 1.2 V, depending on the layer, so only the mean of many is a prediction. A state's shares are as the DFT code divides it among the atoms, and another division would give other shares.", "zero_of_the_shifts": "The blank only adds HfO₂ to HfO₂, which should shift nothing, yet its vacuum step lies 0.26 ± 0.05 V from that of the stack with no layer, for an unknown cause. So the zero of these shifts is unsure by about that much, and those from the blank were mostly more negative than the measured ones. This layer's mean shift is negative from the blank and positive from the stack with no layer, so the calculation doesn't show which way it moves a threshold.", "threshold_shift_of_all_cells_V": {"mean": -0.121, "standard_error": 0.074, "cells": 128, "mean_from_the_stack_with_no_layer": 0.144}, "r2SCAN": {"vacuum_step_hafnia_less_silica_eV": -0.95, "slab_gap_eV": 2.345, "highest_filled_state_shares": {"O": 0.96, "Si": 0.0, "Hf": 0.04, "W": 0.0, "Sc": 0.0}, "lowest_empty_state_shares": {"O": 0.36, "Si": 0.01, "Hf": 0.02, "W": 0.55, "Sc": 0.06}, "threshold_shift_V": 0.203, "largest_force_left_eV_per_angstrom": 0.1, "dopants": {"Sc": {"effective_coordination_number": 5.04, "oxygen_bond_angstrom": 2.079, "share_of_its_oxygens_on_Si": 0.38, "share_of_its_oxygens_on_Hf": 0.52}, "W": {"effective_coordination_number": 5.05, "oxygen_bond_angstrom": 1.872, "share_of_its_oxygens_on_Si": 0.23, "share_of_its_oxygens_on_Hf": 0.59}}, "Si_O_Si_bridges": 42, "oxygens_on_one_Si": 12, "O_O_bonds": 0}, "structure_from_the_learned_potentials": {"cell_angstrom": [10.5, 10.5, 29.0], "elements": "O Si Si O Si Si O O O O O O O O Si Si O Si O O Si O Si O O O O O O O O O Si Si Si Si O Si O O O O O O O O O Si Si Si O O Si O Si Si Si O O Si O Si O O O O O O O O Si O O O O Hf O Hf Hf O O Hf O O Hf O O O O O O O O O Hf O O O O Hf Hf O Hf Hf Hf O O Hf O Hf O O Hf Hf Hf O Hf O Hf Hf O Hf O O O O O O O O O O O O Hf O O Hf O O Hf Hf O O O O O W Sc O O O O Sc O Sc O W O O O O O W O O Sc O O W", "tags": "00111101010010011110101010000111100000111001111110000100010111100000100121211221211121122222111212121221122221222221121211111112212111122221121211111111111111111111111111", "positions_angstrom": [[3.792, 8.636, 7.486], [7.759, 6.128, 5.753], [8.955, 1.031, 8.999], [5.354, 0.464, 14.438], [10.278, 8.88, 8.654], [4.325, 9.199, 10.922], [2.529, 9.743, 5.556], [4.12, 5.027, 9.673], [0.84, 8.974, 7.36], [9.669, 7.388, 8.749], [9.82, 1.981, 7.888], [0.315, 0.647, 5.868], [0.445, 9.297, 10.112], [5.934, 2.507, 5.462], [5.158, 8.145, 8.227], [5.265, 0.742, 12.877], [6.536, 5.642, 10.412], [3.202, 0.986, 8.958], [3.937, 1.427, 12.328], [5.305, 6.587, 7.844], [0.134, 0.03, 11.153], [7.894, 6.068, 7.364], [5.404, 4.478, 10.498], [7.062, 10.428, 5.416], [5.852, 3.083, 9.794], [6.581, 5.103, 5.304], [7.075, 1.338, 7.614], [5.059, 8.904, 5.179], [7.426, 7.683, 5.344], [5.145, 8.329, 9.823], [3.456, 8.226, 11.911], [5.432, 9.978, 11.855], [8.04, 5.436, 10.999], [0.003, 4.905, 5.891], [1.467, 10.311, 6.641], [2.9, 5.617, 5.686], [6.392, 8.9, 7.484], [5.436, 4.038, 5.77], [5.03, 4.316, 12.064], [6.846, 5.853, 14.108], [7.463, 1.201, 9.8], [0.161, 3.307, 5.738], [8.515, 2.015, 5.565], [8.796, 6.46, 11.96], [9.664, 10.07, 12.398], [9.93, 1.194, 10.294], [2.761, 2.144, 10.046], [9.593, 0.406, 13.792], [6.153, 1.749, 8.908], [7.073, 1.446, 5.996], [10.377, 5.223, 7.49], [4.625, 1.343, 8.194], [3.629, 8.592, 5.85], [8.89, 5.019, 9.678], [6.535, 8.962, 5.845], [9.963, 1.967, 6.268], [4.356, 5.309, 8.109], [1.482, 0.674, 11.809], [9.2, 5.596, 5.17], [2.553, 1.894, 11.662], [3.442, 10.195, 9.96], [3.23, 7.732, 13.474], [9.107, 9.998, 8.423], [1.372, 5.433, 5.218], [4.016, 4.548, 5.098], [2.956, 5.472, 7.311], [5.168, 4.098, 7.385], [2.117, 0.875, 7.715], [10.103, 1.908, 13.51], [3.246, 7.139, 5.278], [9.157, 5.873, 8.343], [8.264, 0.443, 14.768], [4.332, 7.307, 23.902], [4.324, 3.657, 20.201], [0.835, 10.122, 23.857], [7.774, 8.066, 18.405], [4.219, 8.909, 20.211], [0.834, 3.502, 22.367], [4.335, 8.753, 22.38], [7.848, 3.619, 14.629], [6.086, 4.917, 21.885], [2.734, 4.969, 19.767], [6.234, 8.687, 15.16], [4.392, 0.967, 19.886], [4.334, 3.501, 22.369], [8.081, 9.676, 17.141], [2.82, 3.828, 18.058], [6.086, 10.166, 21.895], [0.833, 4.867, 23.842], [7.832, 10.121, 23.856], [7.836, 4.868, 23.842], [2.584, 4.915, 21.886], [7.761, 3.545, 20.221], [9.666, 7.301, 18.164], [2.607, 10.34, 19.76], [7.832, 2.063, 23.898], [5.062, 3.815, 14.488], [7.832, 7.308, 23.9], [5.841, 8.825, 18.183], [6.083, 6.163, 23.472], [1.137, 2.693, 14.482], [4.332, 2.061, 23.9], [0.834, 8.755, 22.382], [0.793, 3.046, 18.171], [5.947, 10.129, 19.839], [2.585, 2.387, 22.084], [9.584, 7.64, 22.09], [7.834, 8.754, 22.38], [9.583, 10.167, 21.9], [6.177, 4.847, 19.77], [6.083, 7.64, 22.089], [2.583, 10.168, 21.897], [9.583, 6.162, 23.472], [9.582, 0.92, 23.481], [2.584, 6.163, 23.472], [0.214, 2.278, 16.318], [0.957, 8.161, 18.233], [0.834, 2.063, 23.896], [9.564, 0.531, 16.624], [6.083, 0.916, 23.478], [9.697, 6.363, 15.329], [4.153, 7.662, 18.401], [7.701, 1.751, 16.949], [2.158, 1.48, 18.667], [2.278, 6.704, 18.811], [4.506, 6.751, 13.907], [0.52, 9.894, 17.342], [9.583, 2.388, 22.086], [4.338, 10.119, 23.854], [9.179, 3.896, 18.087], [4.335, 4.867, 23.842], [7.612, 8.887, 20.175], [4.598, 6.13, 19.61], [1.025, 3.872, 20.029], [6.486, 0.182, 16.03], [9.585, 4.915, 21.884], [6.082, 2.388, 22.085], [7.832, 3.502, 22.367], [2.584, 7.641, 22.09], [5.112, 0.972, 17.234], [4.246, 2.353, 18.424], [2.584, 0.918, 23.479], [1.07, 9.021, 20.061], [0.834, 7.308, 23.901], [7.394, 6.132, 18.916], [7.246, 1.095, 19.553], [3.001, 8.963, 14.43], [1.048, 5.815, 15.371], [2.032, 10.076, 15.7], [2.1, 6.508, 13.64], [2.417, 1.33, 15.042], [9.694, 1.566, 18.632], [2.374, 4.42, 15.165], [8.919, 5.426, 13.649], [0.206, 4.61, 14.04], [9.04, 5.651, 17.207], [7.364, 6.755, 16.517], [8.03, 2.466, 18.655], [4.69, 6.751, 16.614], [7.808, 4.201, 12.096], [2.878, 9.217, 17.974], [6.434, 1.94, 12.762], [6.133, 3.39, 18.306], [5.977, 6.967, 15.317], [1.507, 7.377, 16.196], [2.21, 3.202, 12.6], [3.47, 4.746, 13.477], [0.622, 4.976, 16.965], [0.101, 10.256, 14.923], [6.53, 3.628, 13.472]]}, "structure_after_r2SCAN": {"cell_angstrom": [10.5, 10.5, 29.0], "elements": "O Si Si O Si Si O O O O O O O O Si Si O Si O O Si O Si O O O O O O O O O Si Si Si Si O Si O O O O O O O O O Si Si Si O O Si O Si Si Si O O Si O Si O O O O O O O O Si O O O O Hf O Hf Hf O O Hf O O Hf O O O O O O O O O Hf O O O O Hf Hf O Hf Hf Hf O O Hf O Hf O O Hf Hf Hf O Hf O Hf Hf O Hf O O O O O O O O O O O O Hf O O Hf O O Hf Hf O O O O O W Sc O O O O Sc O Sc O W O O O O O W O O Sc O O W", "tags": "00111101010010011110101010000111100000111001111110000100010111100000100121211221211121122222111212121221122221222221121211111112212111122221121211111111111111111111111111", "positions_angstrom": [[3.792, 8.636, 7.486], [7.759, 6.128, 5.753], [8.965, 1.01, 8.99], [5.211, 0.372, 14.415], [10.28, 8.857, 8.627], [4.256, 9.137, 10.888], [2.529, 9.743, 5.556], [4.095, 4.996, 9.663], [0.84, 8.974, 7.36], [9.658, 7.377, 8.758], [9.82, 1.981, 7.888], [0.315, 0.647, 5.868], [0.515, 9.253, 10.038], [5.934, 2.507, 5.462], [5.158, 8.145, 8.227], [5.2, 0.673, 12.857], [6.498, 5.591, 10.398], [3.206, 0.966, 8.932], [3.929, 1.42, 12.258], [5.305, 6.587, 7.844], [0.152, -0.051, 11.083], [7.894, 6.068, 7.364], [5.376, 4.423, 10.472], [7.062, 10.428, 5.416], [5.853, 3.047, 9.771], [6.581, 5.103, 5.304], [7.075, 1.338, 7.614], [5.059, 8.904, 5.179], [7.426, 7.683, 5.344], [5.14, 8.304, 9.818], [3.32, 8.138, 11.779], [5.333, 9.883, 11.874], [8.005, 5.329, 10.937], [0.003, 4.905, 5.891], [1.467, 10.311, 6.641], [2.9, 5.617, 5.686], [6.392, 8.9, 7.484], [5.436, 4.038, 5.77], [4.997, 4.179, 12.018], [6.726, 5.691, 13.783], [7.474, 1.167, 9.792], [0.161, 3.307, 5.738], [8.515, 2.015, 5.565], [8.789, 6.362, 11.858], [9.629, 9.875, 12.222], [9.967, 1.15, 10.263], [2.728, 2.114, 9.999], [9.484, 0.184, 13.618], [6.157, 1.718, 8.905], [7.073, 1.446, 5.996], [10.377, 5.223, 7.49], [4.625, 1.343, 8.194], [3.629, 8.592, 5.85], [8.854, 4.944, 9.614], [6.535, 8.962, 5.845], [9.963, 1.967, 6.268], [4.356, 5.309, 8.109], [1.49, 0.574, 11.785], [9.2, 5.596, 5.17], [2.526, 1.817, 11.591], [3.428, 10.172, 9.925], [3.098, 7.569, 13.314], [9.11, 9.978, 8.407], [1.372, 5.433, 5.218], [4.016, 4.548, 5.098], [2.956, 5.472, 7.311], [5.168, 4.098, 7.385], [2.117, 0.875, 7.715], [9.952, 1.702, 13.342], [3.246, 7.139, 5.278], [9.157, 5.873, 8.343], [8.16, 0.14, 14.58], [4.192, 6.995, 23.608], [4.187, 3.371, 19.922], [0.695, 9.809, 23.563], [7.634, 7.748, 18.16], [4.088, 8.611, 19.907], [0.694, 3.19, 22.073], [4.195, 8.441, 22.086], [7.811, 3.596, 14.611], [5.947, 4.604, 21.592], [2.594, 4.7, 19.499], [6.077, 8.469, 14.915], [4.219, 0.699, 19.736], [4.194, 3.189, 22.076], [7.995, 9.36, 16.932], [2.681, 3.547, 17.809], [5.946, 9.854, 21.602], [0.694, 4.555, 23.548], [7.692, 9.809, 23.563], [7.696, 4.556, 23.548], [2.445, 4.603, 21.592], [7.624, 3.275, 19.948], [9.522, 6.996, 17.92], [2.471, 10.042, 19.504], [7.692, 1.751, 23.604], [5.021, 3.723, 14.434], [7.692, 6.996, 23.607], [5.712, 8.492, 17.884], [5.943, 5.851, 23.178], [0.998, 2.476, 14.302], [4.192, 1.749, 23.606], [0.694, 8.443, 22.089], [0.667, 2.769, 17.928], [5.784, 9.868, 19.511], [2.445, 2.075, 21.791], [9.444, 7.328, 21.797], [7.694, 8.442, 22.087], [9.443, 9.855, 21.607], [6.038, 4.546, 19.48], [5.943, 7.328, 21.795], [2.444, 9.856, 21.604], [9.443, 5.85, 23.178], [9.442, 0.608, 23.187], [2.444, 5.851, 23.178], [0.067, 2.026, 16.099], [0.793, 7.872, 18.005], [0.694, 1.751, 23.603], [9.445, 0.248, 16.414], [5.944, 0.604, 23.185], [9.658, 6.235, 15.167], [3.999, 7.372, 18.107], [7.572, 1.452, 16.716], [2.045, 1.178, 18.383], [2.135, 6.444, 18.602], [4.383, 6.574, 13.664], [0.393, 9.611, 17.126], [9.443, 2.076, 21.793], [4.198, 9.807, 23.56], [9.047, 3.583, 17.848], [4.195, 4.555, 23.549], [7.424, 8.581, 19.898], [4.472, 5.828, 19.285], [0.894, 3.576, 19.774], [6.373, -0.133, 15.915], [9.445, 4.603, 21.591], [5.942, 2.076, 21.792], [7.693, 3.19, 22.074], [2.445, 7.329, 21.796], [5.071, 0.537, 17.272], [4.089, 2.054, 18.243], [2.444, 0.606, 23.186], [0.928, 8.733, 19.813], [0.694, 6.995, 23.607], [7.279, 5.78, 18.572], [7.162, 0.8, 19.364], [2.92, 8.771, 14.315], [0.965, 5.601, 15.215], [1.946, 9.902, 15.571], [1.972, 6.341, 13.48], [2.327, 1.171, 14.913], [9.567, 1.26, 18.402], [2.283, 4.225, 15.006], [8.874, 5.324, 13.52], [0.095, 4.393, 13.894], [8.882, 5.336, 16.971], [7.259, 6.492, 16.208], [7.903, 2.162, 18.43], [4.575, 6.461, 16.336], [7.782, 4.069, 12.009], [2.742, 8.949, 17.715], [6.408, 1.824, 12.771], [5.999, 3.072, 18.053], [5.856, 6.743, 15.056], [1.488, 7.125, 16.048], [2.117, 3.11, 12.498], [3.397, 4.593, 13.364], [0.486, 4.724, 16.779], [0.034, 10.056, 14.721], [6.498, 3.544, 13.431]]}, "run_times": ["melt and quench of 2 cells with the learned potential PET-MAD, 64 runs (170 atoms): 4,254 to 5,451 s each on 4 vCPUs (AMD EPYC).", "r²SCAN relaxation, 128 runs (170 atoms): 150 to 1,060 s each on 16 vCPUs (AMD EPYC, Intel Xeon).", "HSE06 single point, 4 runs (170 atoms): 448 to 1,343 s each on 16 vCPUs (AMD EPYC, Intel Xeon)."]}